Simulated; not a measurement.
{"material": "amorphous Ni₈₃B₁₇", "nominal_atomic_percent": {"B": 17.0, "Ni": 83.0}, "how_its_cells_were_made": "The learned potential PET-MAD-S 1.6 cooled 6 melts of about 100 atoms (starting temperature 2400 to 2600 K) at 65 to 71 K/ps, with its pressure corrected to DFT's, to 45% of their starting temperature, and then to 300 K in a few ps. VASP, in r²SCAN at one k-point, with collinear spin from a ferromagnetic start, then relaxed each glass's atoms and volume at 0 K. So fast a quench leaves more disorder than a real glass has, and the composition may really crystallise or unmix.", "cell": "Number 2 of 6. One cell's values scatter about the glass's.", "atoms_in_the_cell": {"B": 16, "Ni": 81}, "structure": {"method": "A learned potential's quench, relaxed in r²SCAN by VASP.", "cubic_cell_side_angstrom": 9.846, "positions_angstrom": {"B": [[6.64, 7.81, 4.11], [2.95, 9.63, 3.09], [9.36, 8.03, 2.31], [3.77, 6.05, 5.93], [3.73, 2.74, 2.95], [6.73, 3.17, 0.1], [9.3, 4.2, 5.59], [9.21, 6.85, 7.1], [8.51, 0.97, 7.85], [7.61, 4.77, 2.82], [6.41, 3.9, 6.07], [1.61, 6.11, 8.35], [9.28, 1.67, 1.1], [4.65, 9.23, 6.58], [6.38, 7.15, 0.61], [3.36, 3.25, 8.69]], "Ni": [[5.11, 2.14, 9.07], [5.32, 2.76, 1.47], [0.71, 4.77, 7.12], [2.52, 9.27, 6.9], [1.61, 4.28, 9.36], [4.03, 1.31, 7.01], [2.85, 2.87, 1.07], [2.64, 1.39, 9.0], [2.17, 1.56, 3.18], [9.53, 9.57, 9.51], [9.55, 1.62, 3.28], [4.52, 6.52, 1.55], [2.7, 8.02, 1.98], [6.52, 0.52, 7.42], [2.11, 5.47, 1.57], [6.13, 0.61, 1.35], [7.64, 7.3, 5.79], [5.81, 2.0, 5.46], [1.22, 0.77, 1.18], [3.75, 0.16, 5.0], [8.59, 0.65, 5.81], [0.84, 2.88, 5.04], [4.76, 4.6, 4.91], [0.18, 8.43, 5.78], [9.42, 2.69, 7.09], [3.28, 6.25, 3.77], [2.35, 9.03, 9.6], [2.09, 3.97, 3.3], [8.36, 7.44, 0.7], [4.51, 9.6, 8.62], [5.74, 5.78, 6.73], [0.62, 0.57, 7.48], [7.4, 5.09, 4.86], [7.88, 2.98, 1.79], [9.41, 4.29, 3.55], [6.88, 8.97, 9.47], [2.1, 2.79, 7.17], [2.42, 4.66, 5.47], [8.27, 6.63, 3.23], [4.9, 7.5, 5.26], [9.33, 5.33, 1.41], [1.86, 6.77, 6.34], [5.17, 6.55, 9.07], [8.15, 4.91, 7.1], [0.85, 6.74, 3.19], [6.61, 5.12, 1.13], [1.3, 0.62, 5.2], [8.05, 2.79, 5.04], [2.91, 6.77, 9.61], [7.43, 6.65, 8.54], [7.21, 1.13, 3.5], [4.86, 1.21, 3.32], [8.41, 8.74, 7.59], [3.67, 0.64, 1.33], [8.41, 8.91, 4.01], [8.54, 3.87, 9.37], [0.55, 3.24, 1.55], [2.34, 8.24, 4.54], [3.4, 2.55, 5.0], [4.65, 8.55, 3.21], [7.73, 1.46, 9.62], [8.52, 9.83, 1.77], [6.21, 4.5, 8.63], [4.69, 3.48, 7.02], [7.12, 2.69, 7.52], [6.24, 3.43, 3.52], [3.81, 7.48, 7.44], [4.8, 8.55, 0.71], [6.74, 8.3, 2.2], [5.92, 6.12, 3.33], [0.81, 7.45, 0.77], [3.25, 5.15, 7.75], [0.37, 2.15, 9.22], [0.83, 9.26, 3.09], [4.27, 4.52, 2.55], [9.68, 6.07, 5.26], [6.25, 9.48, 5.14], [9.6, 5.97, 8.96], [4.19, 4.55, 0.09], [6.07, 8.12, 7.34], [0.83, 7.95, 8.13]]}}, "density": {"method": "The volume that VASP's r²SCAN gave after the learned potential's quench.", "known_error": "Against 31 measured amorphous metals it was 3% high on average, and its root-mean-square error in a change was 9%.", "g_per_cm3": 8.57}}